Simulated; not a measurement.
{"formula": "ScSe", "space_group": "P6_3/mmc", "property": "electric field gradients and quadrupole couplings", "method": {"name": "r²SCAN", "program": "dft", "known_error": "In our tests on 74 crystals, 83 quadrupole couplings of various elements lay typically 10% from the measured ones, and within 25% four times in five, though small ones can be far off."}, "notes": ["The gradients are for atoms at rest. Vzz is the tensor's principal value of largest size. A coupling is the size of eQVzz/h, for the isotope's tabulated quadrupole moment Q (Stone, IAEA, INDC(NDS)-0833, 2021)."], "caution": "Some of these results are doubtful; see the notes after them.", "values": {"sites": {"Sc": {"Vzz_1e21_V_per_m2": -2.96, "asymmetry": 0.0, "Vzz_axis": "along c", "isotope": "45Sc", "quadrupole_coupling_size_MHz": 15.7, "highest_NQR_line_MHz": 3.37}, "Se": {"Vzz_1e21_V_per_m2": 3.21, "asymmetry": 0.0}}}, "structure": {"cell": {"a": 3.808, "c": 6.577}, "sites": [["Sc", "2a", 0, 0, 0], ["Se", "2c", "1/3", "2/3", 0.25]], "relaxed_in": "r²SCAN", "starting_structure": "a calculated one from the Alexandria database"}, "ground_state": {"method": "r²SCAN", "program": "dft", "energy_above_hull_meV_per_atom": 26, "magnetic_order": "none"}, "notes_on_the_results": {"notes": ["At Se, a coarser mesh of k-points may change the gradient by up to a quarter, or by 0.04 × 10²¹ V/m² where it is small.", "The remaining notes are on the crystal's structure and ground state.", "The crystal lies 26 meV per atom above another structure of this formula, one built by analogy with a form of ScTe, in space group P6_3/mmc too but with its atoms arranged differently."]}, "run_times": {"this_property": ["r²SCAN single point with electric field gradients (4 atoms, 14,297 k-points): 8 s on 16 vCPUs (AMD EPYC).", "r²SCAN single point with electric field gradients (4 atoms, 6,292 k-points): 16 s on 4 vCPUs (AMD EPYC).", "Together these used 3.2 vCPU-minutes."]}}